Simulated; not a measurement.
{"formula": "SrCaPt2Zn2", "space_group": "P-3m1", "property": "electric field gradients and quadrupole couplings", "method": {"name": "r²SCAN", "program": "dft", "known_error": "These runs use's own PAW data, which differ from the ground state's."}, "notes": ["The gradients are for atoms at rest. Vzz is the tensor's principal value of largest size. A coupling is the size of eQVzz/h, for the isotope's tabulated quadrupole moment Q (Stone, IAEA, INDC(NDS)-0833, 2021).", "Spin–orbit coupling is left out, which can move the gradients at and beside Pt. In our tests it moved some heavy elements' by next to nothing, and Bi's in Bi₂Se₃ by over half.", "We haven't compared a gradient at Pt with measurement, so the known error doesn't cover it."], "caution": "Some of these results are doubtful; see the notes after them.", "values": {"sites": {"Sr": {"Vzz_1e21_V_per_m2": -4.67, "asymmetry": 0.0, "isotope": "87Sr", "quadrupole_coupling_size_MHz": 34.5, "highest_NQR_line_MHz": 5.74}, "Ca": {"Vzz_1e21_V_per_m2": -0.94, "asymmetry": 0.0, "isotope": "43Ca", "quadrupole_coupling_size_MHz": 0.931, "highest_NQR_line_MHz": 0.199}, "Pt": {"Vzz_1e21_V_per_m2": 15.7, "asymmetry": 0.0, "Vzz_axis": "along c"}, "Zn": {"Vzz_1e21_V_per_m2": 9.1, "asymmetry": 0.0, "isotope": "67Zn", "quadrupole_coupling_size_MHz": 26.9, "highest_NQR_line_MHz": 8.06}}}, "structure": {"cell": {"a": 4.36, "c": 8.015}, "sites": [["Sr", "1a", 0, 0, 0], ["Ca", "1b", 0, 0, 0.5], ["Pt", "2d", "1/3", "2/3", 0.2707], ["Zn", "2d", "1/3", "2/3", 0.7251]], "relaxed_in": "r²SCAN", "starting_structure": "a calculated one from the Alexandria database"}, "ground_state": {"method": "r²SCAN", "program": "dft", "energy_above_hull_meV_per_atom": 26, "magnetic_order": "none"}, "notes_on_the_results": {"notes": ["By Löwdin's projections in the DFT code, Pt's d orbitals hold 9.33 electrons, and dxy + dx²−y² − (dxz + dyz)/2 − dz² is −0.05, with z along the axis of Vzz. These counts move charge from anions to cations, so they compare only between sites with like neighbours, and to about 0.03 electron. A positive imbalance makes Vzz more positive, but uneven p orbitals, which aren't counted, often outweigh it.", "The gradient at Pt is what is left of large parts that cancel.", "At Sr, Ca and Zn, a coarser mesh of k-points may change the gradient by up to a quarter, or by 0.04 × 10²¹ V/m² where it is small."]}, "run_times": {"this_property": ["r²SCAN single point with electric field gradients (6 atoms, 3,630 k-points): 34 s on 4 vCPUs (AMD EPYC).", "r²SCAN single point with electric field gradients on a coarser k-mesh as a check (6 atoms, 1,800 k-points): 17 s on 4 vCPUs (Intel Xeon).", "r²SCAN single point (6 atoms, 882 k-points): 18 s on 4 vCPUs (AMD EPYC).", "Together these used 4.6 vCPU-minutes."]}}